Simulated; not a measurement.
{"formula": "Ga2O3", "space_group": "R-3c", "property": "lattice thermal conductivity", "of": {"temperature_K": 300}, "method": {"name": "the phonons' Boltzmann equation with three-phonon, four-phonon and isotope scattering, and wave-like tunnelling between branches, on forces from r²SCAN", "program": "The DFT code, phono3py 4.13 and FourPhonon 1.3, with our own scripts for the force constants", "known_error": "In our test of r²SCAN near 300 K on 44 crystals that are bonded in three dimensions, it lay typically 13% above single crystals' measured values and 50% above polycrystals', and one in ten was off by a factor of 2."}, "notes": ["The conductivity is a mean over directions, for the perfect lattice as it is at 0 K, whether or not that survives to this temperature.", "The force constants were fitted to the forces in 96 randomly displaced supercells, with Born charges found by perturbation theory with r²SCAN.", "The strongest bonds set the cubic forces' share, which says little of a loosely held atom.", "The carriers' medians are weighted by the heat that each mode carries, and that of the free path needn't be the product of the other two. These medians follow whichever modes still carry the heat, so more scattering can raise them.", "Branches are counted from the lowest at each wavevector.", "The phonons' mesh has 1,089 wavevectors, and a listed mode's share of the heat is that of all its equivalent wavevectors together. The modes nearest Γ also stand for the longer waves that the mesh misses, so their shares, and those of the lowest frequencies, depend on the mesh.", "Tunnelling between branches is in the conductivity, and is left out of the shares of the heat and of the medians. Tunnelling isn't calculated again for any figure in grains, with one isotope or without four-phonon scattering.", "The grains' walls are taken to scatter every phonon.", "Wavevectors q are in the reciprocal axes of the conventional cell.", "The remaining notes are on the crystal's structure and ground state.", "The measured crystal that matches it was made under high pressure, and may be only metastable at normal pressure.", "A real form can lie above another if it is made at high pressure or temperature. DFT can also misrank two forms, as r²SCAN puts rutile above anatase, and hcp Co above bcc.", "The gap in r²SCAN is typically 20 to 30% too narrow, by our tests."], "caution": "The crystal's structure or ground state is in some doubt; see the notes after the results.", "values": {"conductivity_W_per_m_K": 15, "conductivity_by_axis_W_per_m_K": {"a": 14, "b": 14, "c": 17}, "isotopically_pure_conductivity_W_per_m_K": 15, "conductivity_in_100_nm_grains_W_per_m_K": 8.9, "lattice_thermal_diffusivity_mm2_per_s": 4.8, "isochoric_heat_capacity_MJ_per_m3_K": 3.18, "heat_carriers": {"median_free_path_nm": 61, "median_speed_km_per_s": 3.9, "median_lifetime_ps": 12, "percent_of_heat_capacity_that_carries_half_the_heat": 0.67}, "frequency_below_which_heat_is_carried_cm-1": {"50%": 87, "90%": 237}, "percent_of_heat_by_frequency_cm-1": {"0 to 50": 16, "50 to 100": 40, "100 to 150": 19, "150 to 200": 9, "200 to 250": 7, "250 to 300": 3, "300 to 350": 2, "over 350": 4}, "percent_of_heat_by_branch": {"1": 14, "2": 30, "3": 31, "4": 3, "5": 2, "6": 3, "7 to 30": 16}, "modes_that_carry_the_most_heat": [{"branch": 3, "at": "q = (1/11, 0, 0)", "equivalent_wavevectors": 6, "frequency_cm-1": 56, "speed_km_per_s": 7.9, "lifetime_ps": 48, "percent_of_heat": 7.7}, {"branch": 3, "at": "q = (0, 0, 1/3)", "equivalent_wavevectors": 2, "frequency_cm-1": 62, "speed_km_per_s": 7.4, "lifetime_ps": 110, "percent_of_heat": 7.2}, {"branch": 2, "at": "q = (1/11, 0, 1/3)", "equivalent_wavevectors": 6, "frequency_cm-1": 48, "speed_km_per_s": 4.3, "lifetime_ps": 90, "percent_of_heat": 4.4}, {"branch": 2, "at": "q = (1/11, 0, 0)", "equivalent_wavevectors": 6, "frequency_cm-1": 29, "speed_km_per_s": 4.2, "lifetime_ps": 74, "percent_of_heat": 3.4}, {"branch": 2, "at": "q = (0, 1/11, 1/3)", "equivalent_wavevectors": 6, "frequency_cm-1": 46, "speed_km_per_s": 4.2, "lifetime_ps": 66, "percent_of_heat": 3.1}, {"branch": 3, "at": "q = (1/11, 0, 1/3)", "equivalent_wavevectors": 6, "frequency_cm-1": 81, "speed_km_per_s": 7.3, "lifetime_ps": 18, "percent_of_heat": 2.5}, {"branch": 3, "at": "q = (1/11, 1/11, 0)", "equivalent_wavevectors": 6, "frequency_cm-1": 96, "speed_km_per_s": 7.6, "lifetime_ps": 19, "percent_of_heat": 2.3}, {"branch": 3, "at": "q = (0, 1/11, 1/3)", "equivalent_wavevectors": 6, "frequency_cm-1": 77, "speed_km_per_s": 6.9, "lifetime_ps": 17, "percent_of_heat": 2.1}], "heat_capacity_weighted_anharmonic_linewidth_percent_of_frequency": 2.0, "cubic_forces_at_classical_thermal_displacements_percent_of_harmonic": 13, "four_phonon_percent_of_heat_carrying_phonons_scattering": 5, "tunnelling_percent_of_conductivity": 4}, "measured": ["Measured on Ga2O3 (β, C2/m): thermal conductivity 21 W/(m K).", "Measured on Ga2O3 (β, C2/m): thermal conductivity 0.2 W/(cm K).", "Measured on Ga2O3 (β, C2/m): thermal conductivity 0.2 W/(cm K), or 20 W/(m K)."], "structure": {"cell": {"a": 4.984, "c": 13.443}, "sites": [["Ga", "12c", 0, 0, 0.1446], ["O", "18e", 0.3036, 0, 0.25]], "relaxed_in": "r²SCAN", "starting_structure": "a measured one from the Crystallography Open Database"}, "ground_state": {"method": "r²SCAN", "program": "dft", "energy_above_hull_meV_per_atom": 18, "magnetic_order": "none"}, "notes_on_the_results": {"notes": ["The conductivity would be 5% higher without four-phonon scattering, and 1% higher in the relaxation-time approximation.", "Our own correction for the longest sound waves, which phono3py's mesh samples poorly, gives 15% of the conductivity.", "A separate calculation of its harmonic spectrum, by frozen waves, found no imaginary mode at its own wavevectors.", "The remaining notes are on the crystal's structure and ground state.", "The crystal lies 18 meV per atom above another structure of this formula, a measured one (COD 2004987) in space group C2/m."]}, "run_times": {"this_property": ["Drawing of randomly displaced supercells: 2 s on 4 vCPUs (AMD EPYC).", "r²SCAN single point, 84 runs: from 8 s (30 atoms, 12 k-points) to 62 s (50 atoms, 9 k-points) on 4 vCPUs (AMD EPYC), summing to 39 min.", "r²SCAN single point, 16 runs (50 atoms, 12 k-points): 8 to 17 s each on 16 vCPUs, summing to 2.7 min.", "r²SCAN DFPT permittivity and Born charges with their ground state (10 atoms, 98 k-points, 128-point k-mesh for the field's response in a reduced basis): 2.6 min on 4 vCPUs (AMD EPYC).", "phono3py and FourPhonon, phonon Boltzmann transport with three-phonon scattering and randomly sampled four-phonon processes, after a fit of force constants to given forces (10 atoms, 1,089 three-phonon q-points): 4.3 min on 16 vCPUs (AMD EPYC).", "Together these used 4.7 vCPU-hours."]}}